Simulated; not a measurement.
{"property": "core-level binding energies and their shifts (XPS)", "surface": "bare GaAs(110)", "species": "What this step leaves on the surface.", "step": "Dissociative adsorption, on bare GaAs(110): MoO₂Cl₂ dissociates at its bond to Cl", "equation": "MoO₂Cl₂ → MoO₂Cl* + Cl*", "notation": "A star marks what is bound to the surface.", "molecules": ["MoO₂Cl₂, dichlorodioxomolybdenum"], "structure_from": "r²SCAN+rVV10 in our DFT code relaxed it, after a search with a learned potential. In that functional the step's energy is -1.80 eV, where a negative one is downhill. That doesn't show that the step occurs, and the product may have lower forms.", "series": ["Core levels after a step on several surfaces: MoO₂Cl₂ dissociates at its bond to Cl, changing the surface"], "slab": "The slab was cut from the bulk crystal, with 5 atomic layers and a bare, relaxed back. The lowest 2 are held. Here its cell has 30 Ga, 30 As, Mo, 2 O and 2 Cl in all, on 1.35 nm², which makes 0.74 of the added species per nm².", "definition": "A binding energy is the energy that takes one electron out of that atom's core shell, with the other electrons relaxed and the nuclei held, as in the main line of an X-ray photoelectron spectrum (XPS). It counts from the clean face's vacuum level, with the substrate's own lines held where they are on the clean face, as spectra are aligned in practice. A measured spectrum counts from the sample's Fermi level, and so lies several eV lower, so it's the distances between the lines here, the substrate's included, that compare with one. A shift is this line less the other, so that a positive one is a higher binding energy. Its initial-state part is the change in the depth of the shell's Kohn–Sham level without a hole, and its final-state part is the rest, which is negative where the hole is better screened. Satellites, multiplets and vibrations are left out.", "method": "Plane-wave PAW DFT in VASP 6.6.1, in r²SCAN, HSE06 and PBEsol, all on that one structure, with a cutoff of 450 eV, real-space projectors, Gaussian smearing of 0.05 eV, a shifted 2×2 mesh, and the Coulomb kernel cut off across the vacuum. The PAW files are Ga_d, As_GW, Mo_sv, O and Cl_GW. Each energy is the difference of two self-consistent total energies, with and without the hole (ΔSCF). The hole is spherical and has no spin, and the rest of the core is frozen. The runs have no spin. The electron leaves the slab. Our own classical correction turns the thin slab, with a hole in every cell, into a thick solid with one hole. It treats the hole as a charge in a layered dielectric (after Komsa and Pasquarello, Phys. Rev. Lett. 110, 095505, 2013), whose permittivity is the slab's own answer to a field in r²SCAN. With a hole the bands' fillings are held, with few or no empty bands, so VASP's warnings of too few bands and of their order are expected. The energy is minimised until a step gains under 3 meV, or for at most 16 steps (twice, if those still gain over 30), in PBEsol from the ground state's orbitals, and then in each other functional from the last one's. That aims at the state which grows out of the ground state, though where the hole pulls an empty level down, electrons can drift into it. HSE06 took one point of that mesh, plus r²SCAN's change from there to the whole mesh. Charges are Bader's, from critic2, and count the hole's own. They're only a rough guide to a shift, since a hole makes its atom's basin swell, and the border between two atoms of one element moves easily. So a species' gain of Bader electrons overstates what the hole draws from the slab, most of all where its atom is bonded to the surface. A bond here is a distance within about 0.4 Å of the sum of two covalent radii.", "scale": "", "known_errors": "Our lab check was on bare and ended faces of Si, Ge, diamond and SiC, small organic molecules on Si and Ge, and bare III–V faces. r²SCAN missed 31 measured shifts between two lines of one element in one sample by 0.12 eV on average, or 25% of their mean size (HSE06 by 0.12 eV and PBEsol by 0.14 eV), and by 0.6 at most, and had the right sign in 24 of the 25 of 0.2 eV or more. It missed 6 distances between lines of unlike elements by 0.17 eV on average, or 0.06% (HSE06 by 0.16 eV and PBEsol by 0.24 eV), and by 0.3 at most. In a change of those from one species or surface to another it missed by 0.23 eV, or 25% of the changes' mean size. That met our own marks. It had no case like this one, with such a species on this sort of substrate, so these values' errors may be larger. A transition metal's own line in a compound is less sure: r²SCAN missed 6 measured shifts of Ti, Cr, Fe and Co between gases by 0.45 eV on average, or 18% (HSE06 by 0.30 eV). The scale of Mo, Ga and As is set in a metallic crystal, and carries over to other materials less well. On such scales r²SCAN's binding energies of gases were off from measurements by -0.1 to +0.1 eV for Sn, -1.2 to -0.3 eV for Ti, -1.1 to -0.3 eV for Cr, +0.3 to +0.4 eV for Fe and +0.2 to +0.9 eV for Co (at most 0.3%), and no other element was tested. A distance between such a line and another element's has that error too, and shifts between like compounds should be surer. On the molecules by which we chose the PAW files, r²SCAN's shifts differed on average from those of all-electron PySCF, whose whole core relaxes, by 0.17 eV for Mo (3%; 4 molecules; 0.04 eV in the final-state part alone), 0.09 eV for Cl (3%; 7 molecules; 0.03 eV in the final-state part alone), 0.03 eV for O (2%; 8 molecules; 0.05 eV in the final-state part alone), 0.04 eV for Ga (2%; 4 molecules; 0.29 eV in the final-state part alone) and 0.07 eV for As (3%; 3 molecules; 0.03 eV in the final-state part alone). In tests on a few insulators and semiconductors, a line moved by 0.03 eV on average and 0.16 at most with the holes twice as far apart, at the same coverage (21 holes, in PBEsol); by 0.03 eV on average and 0.10 at most with a thicker slab (9 holes, in PBEsol); by 0.01 eV on average and 0.08 at most with a finer k-mesh (15 holes, in PBEsol); by 0.03 eV on average and 0.13 at most with a cutoff of 600 eV and exact projectors (9 holes, in r²SCAN). Between our thin slabs of one compound, the distance of the substrate's own lines from each other varies by up to about 0.4 eV (0.7 in SrTiO₃). No shift of a surface species from a free molecule was checked against measurements, and such a one also has the error of the face's vacuum level. The lines are for this coverage, and include the field of the species in the other cells. In three PBEsol tests outside metals, a quarter of the coverage moved a line by 0.14 to 0.37 eV, or 14 to 27% of the species' change to the vacuum level. A line also depends on its structure: bonds 0.02 Å shorter moved one molecule's Hf 4f by 0.22 eV.", "substrate": {"about": "Its own lines are of a hole on one atom near the clean slab's middle, which is only 4 Å under its outermost atoms, moved by their initial-state shifts to the mean of that element's atoms there.", "binding_energy_eV": {"Ga 2p3/2": {"r²SCAN": 1121.82, "HSE06": 1121.84, "PBEsol": 1121.66}, "As 3d5/2": {"r²SCAN": 45.7, "HSE06": 45.74, "PBEsol": 45.76}}, "electronic_permittivity_in_the_slab's_middle_in_r²SCAN": 13.3, "change_of_the_vacuum_level_from_the_clean_face's_in_r²SCAN_eV": 0.14}, "lines": [{"line": "Mo 3d5/2", "atom": "Mo1", "which_is": "Mo in ClMoO2, bonded to 2 O and Cl, and to As of the surface", "atoms_like_it_with_itself": 1, "bond_lengths_ang": {"O": [1.73, 1.73], "Cl": [2.23], "surface As": [2.46]}, "height_over_the_clean_face's_outermost_heavy_atom_ang": 1.2, "doubt": "Its energy was slow to settle, probably as electrons drifted into a level that the hole pulls down. So every functional's value may include some or all of that transfer, and a measured line may be split, or lie higher. The functionals differ by over 1 eV, which is far more than usual.", "binding_energy_eV": {"r²SCAN": 235.76, "HSE06": 236.46, "PBEsol": 235.3}, "shifts": [{"from": "free MoO2Cl2's Mo bonded to 2 O and 2 Cl", "eV": {"r²SCAN": -3.85, "HSE06": -3.81, "PBEsol": -3.84}, "initial-state_part_in_r²SCAN_eV": -0.23, "final-state_part_in_r²SCAN_eV": -3.62}], "in_r²SCAN": {"bader_charge_without_and_with_the_hole_e": [2.09, 1.67], "species'_gain_of_bader_electrons_with_the_hole": 0.98, "correction_for_the_hole's_images_already_included_eV": 2.03}}, {"line": "Cl 2p3/2", "atom": "Cl2", "which_is": "Cl, bonded to Ga of the surface", "atoms_like_it_with_itself": 1, "bond_lengths_ang": {"surface Ga": [2.18]}, "height_over_the_clean_face's_outermost_heavy_atom_ang": 1.6, "binding_energy_eV": {"r²SCAN": 202.94, "HSE06": 202.91, "PBEsol": 202.95}, "shifts": [{"from": "free MoO2Cl2's Cl bonded to Mo", "eV": {"r²SCAN": -3.6, "HSE06": -3.68, "PBEsol": -3.62}, "initial-state_part_in_r²SCAN_eV": -1.77, "final-state_part_in_r²SCAN_eV": -1.83}], "in_r²SCAN": {"bader_charge_without_and_with_the_hole_e": [-0.61, 0.06], "species'_gain_of_bader_electrons_with_the_hole": 0.25, "correction_for_the_hole's_images_already_included_eV": 2.32}}, {"line": "O 1s", "atom": "O3", "which_is": "O in ClMoO2, bonded to Mo, and to Ga of the surface", "atoms_like_it_with_itself": 2, "bond_lengths_ang": {"Mo": [1.73], "surface Ga": [2.15]}, "height_over_the_clean_face's_outermost_heavy_atom_ang": 0.9, "doubt": "Its energy was slow to settle, probably as electrons drifted into a level that the hole pulls down. So every functional's value may include some or all of that transfer, and a measured line may be split, or lie higher. ", "binding_energy_eV": {"r²SCAN": 536.06, "HSE06": 536.13, "PBEsol": 536.07}, "shifts": [{"from": "free MoO2Cl2's O bonded to Mo", "eV": {"r²SCAN": -2.34, "HSE06": -2.32, "PBEsol": -2.4}, "initial-state_part_in_r²SCAN_eV": 0.35, "final-state_part_in_r²SCAN_eV": -2.69}], "in_r²SCAN": {"bader_charge_without_and_with_the_hole_e": [-0.93, -0.65], "species'_gain_of_bader_electrons_with_the_hole": 0.61, "correction_for_the_hole's_images_already_included_eV": 2.11}}, {"line": "Cl 2p3/2", "atom": "Cl4", "which_is": "Cl in ClMoO2, bonded to Mo", "atoms_like_it_with_itself": 1, "bond_lengths_ang": {"Mo": [2.23]}, "height_over_the_clean_face's_outermost_heavy_atom_ang": 3.3, "doubt": "Its energy was slow to settle, probably as electrons drifted into a level that the hole pulls down. So every functional's value may include some or all of that transfer, and a measured line may be split, or lie higher. ", "binding_energy_eV": {"r²SCAN": 204.28, "HSE06": 204.37, "PBEsol": 204.19}, "shifts": [{"from": "free MoO2Cl2's Cl bonded to Mo", "eV": {"r²SCAN": -2.27, "HSE06": -2.22, "PBEsol": -2.38}, "initial-state_part_in_r²SCAN_eV": 0.06, "final-state_part_in_r²SCAN_eV": -2.33}], "in_r²SCAN": {"bader_charge_without_and_with_the_hole_e": [-0.45, 0.11], "species'_gain_of_bader_electrons_with_the_hole": 0.57, "correction_for_the_hole's_images_already_included_eV": 2.41}}, {"line": "Ga 2p3/2", "atom": "Ga5", "which_is": "surface Ga bonded to 3 As, and to O of the species", "atoms_like_it_with_itself": 2, "bond_lengths_ang": {"As": [2.42, 2.44, 2.45], "species O": [2.15]}, "height_over_the_clean_face's_outermost_heavy_atom_ang": -0.5, "binding_energy_eV": {"r²SCAN": 1121.9, "HSE06": 1121.93, "PBEsol": 1121.71}, "shifts": [{"from": "the substrate's own line", "eV": {"r²SCAN": 0.08, "HSE06": 0.09, "PBEsol": 0.06}, "initial-state_part_in_r²SCAN_eV": -0.2, "final-state_part_in_r²SCAN_eV": 0.28}], "in_r²SCAN": {"bader_charge_without_and_with_the_hole_e": [0.82, 0.79], "correction_for_the_hole's_images_already_included_eV": 2.09}}, {"line": "As 3d5/2", "atom": "As6", "which_is": "surface As bonded to 3 Ga, and to Mo of the species", "atoms_like_it_with_itself": 1, "bond_lengths_ang": {"Ga": [2.5, 2.54, 2.63], "species Mo": [2.46]}, "height_over_the_clean_face's_outermost_heavy_atom_ang": -0.3, "binding_energy_eV": {"r²SCAN": 46.21, "HSE06": 46.36, "PBEsol": 46.21}, "shifts": [{"from": "the substrate's own line", "eV": {"r²SCAN": 0.52, "HSE06": 0.62, "PBEsol": 0.45}, "initial-state_part_in_r²SCAN_eV": 0.47, "final-state_part_in_r²SCAN_eV": 0.05}], "in_r²SCAN": {"bader_charge_without_and_with_the_hole_e": [-0.68, -0.73], "correction_for_the_hole's_images_already_included_eV": 2.14}}, {"line": "Ga 2p3/2", "atom": "Ga7", "which_is": "surface Ga bonded to 3 As, and to Cl of the species", "atoms_like_it_with_itself": 1, "bond_lengths_ang": {"As": [2.41, 2.44, 2.63], "species Cl": [2.18]}, "height_over_the_clean_face's_outermost_heavy_atom_ang": -0.3, "binding_energy_eV": {"r²SCAN": 1122.05, "HSE06": 1122.11, "PBEsol": 1121.86}, "shifts": [{"from": "the substrate's own line", "eV": {"r²SCAN": 0.23, "HSE06": 0.27, "PBEsol": 0.21}, "initial-state_part_in_r²SCAN_eV": -0.09, "final-state_part_in_r²SCAN_eV": 0.32}], "in_r²SCAN": {"bader_charge_without_and_with_the_hole_e": [0.93, 0.93], "correction_for_the_hole's_images_already_included_eV": 2.14}}], "agreement_of_the_functionals": {"shifts_whose_sign_they_agree_on": 6, "shifts_whose_sign_they_disagree_on": 0, "other_shifts_within_0.1_eV_of_zero_in_one_or_more": 1, "their_mean_span": "0.09 eV, or 5% of the shifts' mean size"}, "clean_face's_top_atoms'_binding_energies_in_r²SCAN_eV": ["As bonded to 3 Ga, 0.0 Å deep: 45.49", "Ga bonded to 3 As, 0.7 Å deep: 1122.11"], "structure": {"about": "In Å, with z along the outward normal. The atoms with lines are numbered, and the rest of the species and the slab's nearest atoms follow.", "cell_ang": [[11.98, 0.0, 0.0], [0.0, 11.295, 0.0], [0.0, 0.0, 22.0]], "atoms": ["Mo1 0.00 0.00 0.00", "Cl2 1.87 -4.38 0.33", "O3 -1.40 0.94 -0.38", "Cl4 0.00 -0.81 2.08", "Ga5 -1.90 2.54 -1.73", "As6 0.06 -1.87 -1.59", "Ga7 2.29 -3.27 -1.50", "O 1.40 0.94 -0.38", "Ga 1.98 2.55 -1.70", "As 4.07 -1.66 -1.22", "As 0.03 3.91 -1.22", "As 2.05 -4.74 -3.43", "As -1.98 0.93 -3.55", "As -3.93 3.81 -1.19", "Ga -2.17 -2.95 -1.93", "Ga 0.05 -0.39 -3.66", "As 2.08 0.93 -3.53"]}, "run_times": ["the ground state of a slab in VASP, in PBEsol and then r²SCAN, with its answer to a field (65 atoms): 742 s on 16 vCPUs (Intel Xeon).", "the ground state of a slab in VASP, in PBEsol and then r²SCAN and then HSE06 (65 atoms): 1,341 s on 16 vCPUs (AMD EPYC).", "a core hole of a slab in VASP, in PBEsol and then r²SCAN, 7 runs (65 atoms): 390 to 651 s each on 16 vCPUs (AMD EPYC, Intel Xeon).", "a core hole of a slab in VASP, in PBEsol and then r²SCAN and then HSE06, 7 runs (65 atoms): 606 to 1,414 s each on 16 vCPUs (AMD EPYC, Intel Xeon).", "a core hole of a slab in VASP, in r²SCAN (65 atoms): 854 s on 16 vCPUs (AMD EPYC).", "a core hole of a slab in VASP, in r²SCAN and then HSE06 (65 atoms): 1,286 s on 16 vCPUs (AMD EPYC)."]}